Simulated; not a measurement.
{"formula": "RbAgGeF6", "space_group": "P312", "property": "spin–orbit splittings at the band edges", "method": {"name": "r²SCAN with spin–orbit coupling", "program": "dft", "known_error": "In our tests on 11 semiconductors with no atom heavier than tellurium, r²SCAN's split-off energies were typically 5% under the measured ones (in Carrier and Wei, arXiv:cond-mat/0403409), while its gaps are usually too narrow, and its spin splittings have had only one test against measurement (Sakano et al., arXiv:1205.3005)."}, "notes": ["The bands, and so the gap, were made self-consistent with spin–orbit coupling, with no atom moved.", "Coordinates of k are in the reciprocal axes of the conventional cell.", "The remaining notes are on the crystal's structure and ground state.", "r²SCAN puts Cu's and Ag's filled d levels too high, so such a compound's gap is typically 1 to 2 eV too narrow, and can close."], "values": {"r²SCAN_gap_without_the_coupling_eV": 3.48, "r²SCAN_gap_with_the_coupling_eV": 3.36, "valence_top_at": "near k = (0, 0, 0.42)", "conduction_bottom_at": "Γ", "valence_spin_splitting_meV": 1, "valence_spin_splitting_coefficient_α_eV_Å": "under 0.05", "conduction_spin_splitting_meV": 0, "conduction_spin_splitting_coefficient_α_eV_Å": "under 0.05"}, "structure": {"cell": {"a": 5.867, "c": 5.489}, "sites": [["Rb", "1a", 0, 0, 0], ["Ag", "1d", "1/3", "2/3", 0.5], ["Ge", "1f", "2/3", "1/3", 0.5], ["F", "6l", 0.4164, 0.0792, 0.689]], "relaxed_in": "r²SCAN", "starting_structure": "a calculated one from the Alexandria database"}, "ground_state": {"method": "r²SCAN", "program": "dft", "energy_above_hull_meV_per_atom": 23, "magnetic_order": "none"}, "notes_on_the_results": {"notes": ["Without the coupling, neither edge is a threefold level that lies clear of the other bands, so no split-off energy is given.", "Spins at the valence edge: the band's two branches lie 1.2 meV apart. The edge lies 0.095 Å⁻¹ from A, where time reversal makes them meet, and under 1 meV higher than the band there. Near A they have no splitting that is linear in k, or one with a coefficient under 0.05 eV Å. The fit gives about 0.006, which is too small to be resolved here.", "Spins at the conduction edge: the band's two branches lie within 1 meV of each other. Near Γ they have no splitting that is linear in k, or one with a coefficient under 0.05 eV Å."]}, "run_times": {"this_property": ["r²SCAN+SOC single point with band energies (9 atoms, 80 k-points, with a search for the band edges over many further k-points): 18 s on 16 vCPUs (AMD EPYC)."]}}